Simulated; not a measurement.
{"formula": "LiPbPuO5", "space_group": "C2/c", "property": "altermagnetism and spin splitting", "method": {"name": "r²SCAN+U (U = 1 eV on Pu)", "program": "dft", "known_error": "Its classing of a given order agreed with a second analysis for all 137 antiferromagnets in our tests, and r²SCAN overstated the largest splitting by 40% in the one metal that we set against photoemission (Yang et al., arXiv:2405.12575)."}, "notes": ["These values belong to the calculated collinear order, which may well not be the real one, and another order would have others.", "The remaining notes are on the crystal's structure and ground state.", "The moments on plutonium are the spins alone, without the orbital moment, which opposes the spin and is usually as large or larger. The real moments on plutonium, and their order, may be quite different, or they may vanish.", "With spin–orbit coupling a gap in r²SCAN+U is usually too narrow, so it needn't be nearer the real one than the gap without.", "r²SCAN+U can choose the wrong magnetic order, or give one to a crystal that really has none."], "caution": "Some of these results are doubtful; see the notes after them.", "structure": {"cell": {"a": 7.094, "b": 9.471, "c": 8.018, "beta": 115.11}, "sites": [["Li", "4e", 0, 0.0534, 0.25], ["Pb", "4e", 0, 0.435, 0.25], ["Pu", "4c", 0.25, 0.25, 0], ["O", "4e", 0, 0.6784, 0.25], ["O", "8f", 0.0602, 0.1921, 0.0901], ["O", "8f", 0.2459, 0.4453, 0.0932]], "relaxed_in": "r²SCAN+U (U = 1 eV on Pu)", "starting_structure": "a calculated one from the Alexandria database"}, "values": {"is_altermagnet": true, "largest_spin_moment_within_a_sphere_μB": 1.1, "wave_type": "d", "mean_splitting_in_the_top_1_eV_of_filled_states_eV": 0.03, "mean_splitting_in_the_bottom_1_eV_of_empty_states_eV": 0.023, "largest_splitting_in_those_filled_states_eV": 0.177, "is_clearly_below_other_sorts_of_order": false, "best_other_order_less_best_altermagnet_meV_per_magnetic_atom": -0.2}, "ground_state": {"method": "r²SCAN+U", "program": "dft", "energy_above_hull_meV_per_atom": 119, "magnetic_order": "antiferromagnetic"}, "notes_on_the_results": {"notes": ["In the calculated order, spins are opposed in all of the Pu–Pu pairs at 4.07 Å. The real crystal's pattern can be another.", "It is an altermagnet, of d-wave type. No translation or inversion takes one spin's atoms to the other's, but a twofold rotation does. So the two spins' bands are split, with a sign that changes across two surfaces through Γ. Of the orders that were searched, the best that isn't an altermagnet lies within 0.5 meV per Pu of it, which is too close to rank. That compares the best order of each sort on the structure and k-points of the search's rougher runs, and so leaves out what each gains by relaxing. An order that alternates from cell to cell is no altermagnet. For each of the 5 distinct ways to double the cell, the one that is most like this order was also run, with no atom moved from this order's own relaxed structure. The lowest of those, which alternates across the (010) planes, lies within 0.5 meV per Pu of it, which is too close to rank. The energy that is given for the best other order counts the lowest of the doubled cells too.", "The splittings leave out spin–orbit coupling, and are between each band and the same band of the other spin at its k-point. A mean splitting is over a mesh of 1,009 k-points that is skewed to keep off the planes where symmetry allows no splitting. The largest splitting found in the top 1 eV of the filled states is 0.18 eV, between −1.06 and −0.88 eV from the valence top, at a point near k = (0.43, 0.62, −0.4). Bands are paired in order of energy, which understates a splitting where they cross. Here k is in the reciprocal axes of the conventional cell."]}, "run_times": {"this_property": ["r²SCAN+U single point with band energies (16 atoms, 160 k-points, bands at 504 k-points, spin-polarised): 3.1 min on 16 vCPUs (Intel Xeon).", "r²SCAN+U single point, 6 runs (spin-polarised): from 44 s (16 atoms, 96 k-points) to 3.6 min (32 atoms, 48 k-points) on 16 vCPUs (Intel Xeon), summing to 9.6 min.", "Together these used 3.4 vCPU-hours."]}}